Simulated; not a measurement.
{"subject": "A step of wet etching: the Si–O bond of SiF₃–OSi(OH)₃, attacked in water by HF₂⁻, with 6 further water molecules", "context": "The cluster is a free molecule that stands for one site of SiO₂, with no lattice to hold it. The etchant is met in buffered and dilute HF. Clusters and etchants are crossed systematically, so this needn't be a workable etch, and one step's rate isn't a film's etch rate.", "cluster_smiles": "O[Si](O)(O)[O:2][Si:1](F)(F)F", "etchant_smiles": "[F-:3].F", "numbered_atoms": "1 is the centre, 2 leaves it, and 3 or an atom like it attacks. Protons on N, O, S and halogens are free to move, so the names are of the starting forms.", "total_charge": -1, "method": {"search": "A learned potential (OrbMol-v2), with a correction for the solvent that we fitted to DFT, searched at random for the complexes, intermediates and saddles, with protons passing directly or by way of the other molecules. It kept only paths on which the named etchant breaks the named bond, though a water may bind the centre too, and which leave the cluster's other bonds whole. So an attack by another of the molecules, on another bond or on a capping group may be faster. Most of that search ran on a quicker network that we taught to copy the potential, which then refined the lowest. All structures are closed shells, so no path by way of radicals, or of the solid's own electrons and holes, was searched.", "structures_and_vibrations": "B3LYP-D4 in PySCF, in a C-PCM continuum of water with SMD's radii (but at least 2 Å for metals), then converged the lowest candidates, followed each saddle downhill to both its ends by relaxations in short steps, and gave the vibrations, by differences of its forces. Its basis is def2-SVP on H to F, and def2-TZVP on heavier atoms without the main groups' f functions, with diffuse functions on N, chalcogens and halogens. Every structure, vibration and energy here is from DFT or beyond. ", "energies": "Final energies are single points by PySCF, in the def2-TZVPD basis with density fitting, in SMD's continuum of water at 25 °C, with SMD18's radii for Br and I and at least 2 Å for each metal. Elements past Kr have def2's scalar-relativistic core potentials, and there is no other relativity, no spin–orbit coupling and no counterpoise correction. The second continuum is C-PCM, with 1.2 times the van der Waals radii (1.32 Å for H, and at least 2.4 Å for metals) and no surface tensions. The values in a vacuum are on the same structures. There most ions with two or more negative charges don't bind their last electrons, which only the basis holds in. CCSD(T) is a composite estimate of its basis limit in a vacuum, with ωB97M-V's solvation energy added: Hartree–Fock in quadruple zeta, MP2's correlation extrapolated from triple and quadruple zeta (both by PySCF), and Psi4's DLPNO-CCSD(T) less its local MP2 in triple zeta, with its normal cut-offs, but for a tight one on pairs and looser ones on triples. The bases are jun-cc-pV(n+d)Z for H, B to F and Al to Cl, cc-pwCVnZ for the d block, and aug-cc-pwCVnZ less its highest diffuse shell for the heavier p block, with core potentials from Cu on. The d block's outer cores and the heavier p block's d shells are correlated, and other cores are frozen. On 14 small reactions of ours, the local approximation was 0.014 eV (0.6% of their mean size) from canonical CCSD(T) on average, and at most 0.04 eV (3%), and bound every complex a little too weakly.", "charges_and_bond_orders": "Charges, Wiberg's bond orders (both in intrinsic atomic orbitals) and frontier levels are ωB97M-V's in SMD. Atoms are numbered by their lines in that point's own structure, and angles are in degrees.", "free_energies": "A free energy adds to each method's energy the zero-point and thermal terms of a rigid rotor and harmonic oscillator, with Grimme's free-rotor entropy for soft modes, at 1 mol/L. Each state is the lowest arrangement that was found for it, with no symmetry number or entropy of conformers, so values are for one bond. Changes of conformer and of hydrogen bonds, the moves of protons away from an intermediate's centre or within the reactants' and products' complexes, and a metal's uptake of water are all taken to be fast.", "barriers_and_rates": "The barrier is the largest rise in free energy along the path, from the separate reactants, their complex, or any intermediate that is reached before that rise's top. B3LYP-D4, with estimated thermal terms, judges which minima off the path are so reached. But where such a minimum seemed deep enough to raise the barrier, and its way in lay within about 30 kJ/mol of that top, ωB97M-V at 25 °C settles it for all methods. Every method's barrier is along the path that is lowest by ωB97M-V, which needn't be its own lowest. Rates are Eyring's, with no tunnelling or recrossing. The continuum is that of pure water at 25 °C at every temperature, which is a rough stand-in for a hot or concentrated bath, and its own entropy is counted in the energy. Bringing molecules together costs a gas's entropy here, so a barrier from the separate reactants probably grows too fast with temperature, by roughly 15 kJ/mol in 100 K, and these rates give no reliable activation energy."}, "known_errors": "These calculations missed their check against measurements, in every method. On 31 measured rates of molecules in water, ωB97M-V's barriers are 13 kJ/mol (17%) off on average, which is over a hundredfold in rate. It orders 49 of 53 clearly different pairs of molecules' rates rightly, but its differences are about as far off as the measured ones are large. Against 19 etch rates of Si, Ge and their compounds, each taken as one site's barrier, it's 27 kJ/mol (30%) off, and orders only 16 of 21 clear pairs rightly, so it doesn't predict selectivities. Its 22 activation energies are 30 kJ/mol (51%) too low on average. No molecule tested an oxidation, fluoride's attack on Si, or any bond of Si or Ge but Si–O, and nothing tested HfO₂, ZrO₂, a low-k film or any III–V compound but AlN. For Si–O bonds, ωB97M-V's barriers are 13 kJ/mol (19%) too high on average for four methylsiloxanes with H₃O⁺ and OH⁻, but 30 (30%) too low against six etch rates of silica. In our own tests, three new searches in place of the one, with an earlier and less thorough way of following them up, moved 102 barriers by 4 kJ/mol (6%) on average, 13 of them by over 10, and by at most 26. Converging and vibrating the structures again in a triple-zeta basis on every atom moved 21 smaller cases' barriers by 1.2 kJ/mol (1.4%) on average, and by at most 4. The forces leave out the grid's response. Adding it, on a finer grid, moved 34 structures' free energies by 0.3 kJ/mol on average (0.4% of a typical barrier), and by at most 3.", "separate_reactants": {"about": "The zero of every level is the cluster alone at 1 mol/L, and the etchant together with its waters at 1 mol/L, each in the continuum.", "cluster": {"centre": "Si6", "centre's_charge": 2.16, "centre's_neighbours": [{"atoms": "Si6–O5", "group": "O(Si), which leaves", "length_ang": 1.58, "bond_order": 0.79, "charge": -1.03, "hydrogen_bonds_accepted": 0}, {"atoms": "Si6–F7", "group": "F", "length_ang": 1.584, "bond_order": 0.66, "charge": -0.57, "hydrogen_bonds_accepted": 0, "angle_from_the_leaving_atom": 112}, {"atoms": "Si6–F8", "group": "F", "length_ang": 1.582, "bond_order": 0.67, "charge": -0.57, "hydrogen_bonds_accepted": 0, "angle_from_the_leaving_atom": 111}, {"atoms": "Si6–F9", "group": "F", "length_ang": 1.584, "bond_order": 0.66, "charge": -0.57, "hydrogen_bonds_accepted": 0, "angle_from_the_leaving_atom": 112}], "highest_filled_eV": -11.769, "lowest_empty_eV": 0.443, "imaginary_modes_counted_as_real_per_cm": ["36i"]}, "etchant_with_its_waters": {"molecules": "HF₂⁻ + 6 H₂O", "highest_filled_eV": -11.17}}, "mechanism": "associative: the centre takes a new group, and the bond breaks afterwards", "lowest_path_found": [{"point": "the reactants' complex", "molecules": "Si₂H₃O₄F₃ + HF₂⁻ + 6 H₂O", "free_energy_at_25_C_kJ_per_mol": {"ωB97M-V": 9.1, "PBE0-D3(BJ)": 8.0, "r²SCAN-D4": 2.9, "LC-ωPBE-D3(BJ)": 9.5, "ωB97M-V in C-PCM": 13.0}, "energy_without_thermal_terms_by_ωB97M-V_kJ_per_mol": -50.1, "centre": "Si6", "centre's_charge": 2.11, "centre's_neighbours": [{"atoms": "Si6–O5", "group": "O(Si), which leaves", "length_ang": 1.579, "bond_order": 0.8, "charge": -1.02, "hydrogen_bonds_accepted": 0}, {"atoms": "Si6–F7", "group": "F", "length_ang": 1.585, "bond_order": 0.66, "charge": -0.56, "hydrogen_bonds_accepted": 0, "angle_from_the_leaving_atom": 114}, {"atoms": "Si6–F8", "group": "F", "length_ang": 1.596, "bond_order": 0.64, "charge": -0.57, "hydrogen_bonds_accepted": 0, "angle_from_the_leaving_atom": 110}, {"atoms": "Si6–F9", "group": "F", "length_ang": 1.584, "bond_order": 0.66, "charge": -0.56, "hydrogen_bonds_accepted": 0, "angle_from_the_leaving_atom": 115}], "imaginary_modes_counted_as_real_per_cm": ["18i"]}, {"point": "saddle 1", "what": "Between the two ends of its descents, Si6–F10 forms.", "unstable_mode_per_cm": "101i", "that_mode_mostly_changes": ["Si6–F10"], "free_energy_at_25_C_kJ_per_mol": {"ωB97M-V": 18.7, "PBE0-D3(BJ)": 20.2, "r²SCAN-D4": 18.1, "LC-ωPBE-D3(BJ)": 20.9, "ωB97M-V in C-PCM": 17.5}, "energy_without_thermal_terms_by_ωB97M-V_kJ_per_mol": -46.0, "centre": "Si6", "centre's_charge": 2.09, "centre's_neighbours": [{"atoms": "Si6–O5", "group": "O(Si), which leaves", "length_ang": 1.589, "bond_order": 0.77, "charge": -1.02, "hydrogen_bonds_accepted": 0}, {"atoms": "Si6–F7", "group": "F", "length_ang": 1.619, "bond_order": 0.61, "charge": -0.6, "hydrogen_bonds_accepted": 0, "angle_from_the_leaving_atom": 103}, {"atoms": "Si6–F8", "group": "F", "length_ang": 1.592, "bond_order": 0.65, "charge": -0.57, "hydrogen_bonds_accepted": 0, "angle_from_the_leaving_atom": 118}, {"atoms": "Si6–F9", "group": "F", "length_ang": 1.593, "bond_order": 0.65, "charge": -0.57, "hydrogen_bonds_accepted": 0, "angle_from_the_leaving_atom": 119}, {"atoms": "Si6–F10", "group": "F", "length_ang": 2.316, "bond_order": 0.18, "charge": -0.59, "hydrogen_bonds_accepted": 3, "angle_from_the_leaving_atom": 82}]}, {"point": "intermediate 1", "what": "an adduct", "molecules": "Si₂H₃O₄F₄⁻ + HF + 6 H₂O", "free_energy_at_25_C_kJ_per_mol": {"ωB97M-V": -26.6, "PBE0-D3(BJ)": -27.7, "r²SCAN-D4": -28.1, "LC-ωPBE-D3(BJ)": -28.1, "ωB97M-V in C-PCM": -25.4}, "energy_without_thermal_terms_by_ωB97M-V_kJ_per_mol": -92.0, "centre": "Si6", "centre's_charge": 2.05, "centre's_neighbours": [{"atoms": "Si6–O5", "group": "O(Si), which leaves", "length_ang": 1.636, "bond_order": 0.69, "charge": -1.03, "hydrogen_bonds_accepted": 0}, {"atoms": "Si6–F7", "group": "F", "length_ang": 1.633, "bond_order": 0.6, "charge": -0.6, "hydrogen_bonds_accepted": 0, "angle_from_the_leaving_atom": 120}, {"atoms": "Si6–F8", "group": "F", "length_ang": 1.632, "bond_order": 0.6, "charge": -0.6, "hydrogen_bonds_accepted": 0, "angle_from_the_leaving_atom": 120}, {"atoms": "Si6–F9", "group": "F", "length_ang": 1.709, "bond_order": 0.5, "charge": -0.62, "hydrogen_bonds_accepted": 1, "angle_from_the_leaving_atom": 92}, {"atoms": "Si6–F11", "group": "F", "length_ang": 1.708, "bond_order": 0.5, "charge": -0.62, "hydrogen_bonds_accepted": 1, "angle_from_the_leaving_atom": 93}]}, {"point": "saddle 2", "what": "Between the two ends of its descents, Si6–F10 forms and H28 moves from F10 to O15.", "unstable_mode_per_cm": "106i", "that_mode_mostly_changes": ["Si6–F10", "F10–H28", "O15–H28"], "free_energy_at_25_C_kJ_per_mol": {"ωB97M-V": -6.1, "PBE0-D3(BJ)": -2.2, "r²SCAN-D4": -10.3, "LC-ωPBE-D3(BJ)": -4.0, "ωB97M-V in C-PCM": 0.7}, "energy_without_thermal_terms_by_ωB97M-V_kJ_per_mol": -73.6, "centre": "Si6", "centre's_charge": 2.03, "centre's_neighbours": [{"atoms": "Si6–O5", "group": "O(Si), which leaves", "length_ang": 1.672, "bond_order": 0.64, "charge": -1.03, "hydrogen_bonds_accepted": 0}, {"atoms": "Si6–F7", "group": "F", "length_ang": 1.656, "bond_order": 0.58, "charge": -0.61, "hydrogen_bonds_accepted": 0, "angle_from_the_leaving_atom": 153}, {"atoms": "Si6–F8", "group": "F", "length_ang": 1.637, "bond_order": 0.57, "charge": -0.61, "hydrogen_bonds_accepted": 0, "angle_from_the_leaving_atom": 105}, {"atoms": "Si6–F9", "group": "F", "length_ang": 1.697, "bond_order": 0.51, "charge": -0.61, "hydrogen_bonds_accepted": 1, "angle_from_the_leaving_atom": 89}, {"atoms": "Si6–F10", "group": "F", "length_ang": 2.676, "bond_order": 0.09, "charge": -0.59, "hydrogen_bonds_accepted": 2, "angle_from_the_leaving_atom": 79}, {"atoms": "Si6–F11", "group": "F", "length_ang": 1.689, "bond_order": 0.53, "charge": -0.62, "hydrogen_bonds_accepted": 1, "angle_from_the_leaving_atom": 91}], "other_changing_bonds": [{"atoms": "F10–H28", "length_ang": 1.163, "bond_order": 0.39}, {"atoms": "O15–H28", "length_ang": 1.185, "bond_order": 0.44}]}, {"point": "intermediate 2", "what": "an adduct", "molecules": "Si₂H₃O₄F₅²⁻ + H₃O⁺ + 5 H₂O", "free_energy_at_25_C_kJ_per_mol": {"ωB97M-V": -43.4, "PBE0-D3(BJ)": -35.4, "r²SCAN-D4": -46.5, "LC-ωPBE-D3(BJ)": -41.3, "ωB97M-V in C-PCM": -30.6}, "energy_without_thermal_terms_by_ωB97M-V_kJ_per_mol": -120.8, "centre": "Si6", "centre's_charge": 1.98, "centre's_neighbours": [{"atoms": "Si6–O5", "group": "O(Si), which leaves", "length_ang": 1.722, "bond_order": 0.57, "charge": -1.04, "hydrogen_bonds_accepted": 0}, {"atoms": "Si6–F7", "group": "F", "length_ang": 1.724, "bond_order": 0.48, "charge": -0.61, "hydrogen_bonds_accepted": 1, "angle_from_the_leaving_atom": 92}, {"atoms": "Si6–F8", "group": "F", "length_ang": 1.722, "bond_order": 0.48, "charge": -0.61, "hydrogen_bonds_accepted": 1, "angle_from_the_leaving_atom": 90}, {"atoms": "Si6–F9", "group": "F", "length_ang": 1.7, "bond_order": 0.52, "charge": -0.65, "hydrogen_bonds_accepted": 0, "angle_from_the_leaving_atom": 178}, {"atoms": "Si6–F10", "group": "F", "length_ang": 1.721, "bond_order": 0.48, "charge": -0.61, "hydrogen_bonds_accepted": 1, "angle_from_the_leaving_atom": 92}, {"atoms": "Si6–F11", "group": "F", "length_ang": 1.749, "bond_order": 0.45, "charge": -0.6, "hydrogen_bonds_accepted": 1, "angle_from_the_leaving_atom": 90}], "imaginary_modes_counted_as_real_per_cm": ["12i"]}, {"point": "saddle 3", "what": "Between the two ends of its descents, H27 moves from O14 to O5.", "unstable_mode_per_cm": "437i", "that_mode_mostly_changes": ["O14–H27", "O5–H27"], "free_energy_at_25_C_kJ_per_mol": {"ωB97M-V": -45.5, "PBE0-D3(BJ)": -35.5, "r²SCAN-D4": -48.1, "LC-ωPBE-D3(BJ)": -42.4, "ωB97M-V in C-PCM": -38.6}, "energy_without_thermal_terms_by_ωB97M-V_kJ_per_mol": -116.8, "note": "By ωB97M-V, with the thermal terms, it lies under a neighbouring minimum, and so is no barrier from that side.", "centre": "Si6", "centre's_charge": 2.0, "centre's_neighbours": [{"atoms": "Si6–O5", "group": "OH(Si), which leaves", "length_ang": 1.865, "bond_order": 0.42, "charge": -0.9, "hydrogen_bonds_accepted": 0}, {"atoms": "Si6–F7", "group": "F", "length_ang": 1.709, "bond_order": 0.49, "charge": -0.62, "hydrogen_bonds_accepted": 1, "angle_from_the_leaving_atom": 89}, {"atoms": "Si6–F8", "group": "F", "length_ang": 1.703, "bond_order": 0.5, "charge": -0.62, "hydrogen_bonds_accepted": 1, "angle_from_the_leaving_atom": 88}, {"atoms": "Si6–F9", "group": "F", "length_ang": 1.678, "bond_order": 0.54, "charge": -0.64, "hydrogen_bonds_accepted": 0, "angle_from_the_leaving_atom": 180}, {"atoms": "Si6–F10", "group": "F", "length_ang": 1.715, "bond_order": 0.48, "charge": -0.61, "hydrogen_bonds_accepted": 1, "angle_from_the_leaving_atom": 88}, {"atoms": "Si6–F11", "group": "F", "length_ang": 1.682, "bond_order": 0.52, "charge": -0.65, "hydrogen_bonds_accepted": 0, "angle_from_the_leaving_atom": 88}], "other_changing_bonds": [{"atoms": "O5–H27", "length_ang": 1.158, "bond_order": 0.46}, {"atoms": "O14–H27", "length_ang": 1.273, "bond_order": 0.36}]}, {"point": "intermediate 3", "what": "an adduct", "molecules": "Si₂H₄O₄F₅⁻ + 6 H₂O", "free_energy_at_25_C_kJ_per_mol": {"ωB97M-V": -50.6, "PBE0-D3(BJ)": -37.2, "r²SCAN-D4": -50.4, "LC-ωPBE-D3(BJ)": -42.7, "ωB97M-V in C-PCM": -44.4}, "energy_without_thermal_terms_by_ωB97M-V_kJ_per_mol": -130.0, "centre": "Si6", "centre's_charge": 2.0, "centre's_neighbours": [{"atoms": "Si6–O5", "group": "OH(Si), which leaves", "length_ang": 1.917, "bond_order": 0.38, "charge": -0.85, "hydrogen_bonds_accepted": 0}, {"atoms": "Si6–F7", "group": "F", "length_ang": 1.673, "bond_order": 0.53, "charge": -0.64, "hydrogen_bonds_accepted": 0, "angle_from_the_leaving_atom": 86}, {"atoms": "Si6–F8", "group": "F", "length_ang": 1.674, "bond_order": 0.52, "charge": -0.63, "hydrogen_bonds_accepted": 0, "angle_from_the_leaving_atom": 87}, {"atoms": "Si6–F9", "group": "F", "length_ang": 1.672, "bond_order": 0.54, "charge": -0.64, "hydrogen_bonds_accepted": 0, "angle_from_the_leaving_atom": 179}, {"atoms": "Si6–F10", "group": "F", "length_ang": 1.701, "bond_order": 0.5, "charge": -0.61, "hydrogen_bonds_accepted": 1, "angle_from_the_leaving_atom": 88}, {"atoms": "Si6–F11", "group": "F", "length_ang": 1.731, "bond_order": 0.47, "charge": -0.59, "hydrogen_bonds_accepted": 2, "angle_from_the_leaving_atom": 88}]}, {"point": "saddle 4", "what": "Between the two ends of its descents, Si6–O5 breaks.", "unstable_mode_per_cm": "41i", "that_mode_mostly_changes": ["O5–Si6"], "free_energy_at_25_C_kJ_per_mol": {"ωB97M-V": -25.7, "PBE0-D3(BJ)": -17.7, "r²SCAN-D4": -23.7, "LC-ωPBE-D3(BJ)": -17.9, "ωB97M-V in C-PCM": -22.5}, "energy_without_thermal_terms_by_ωB97M-V_kJ_per_mol": -94.9, "centre": "Si6", "centre's_charge": 2.08, "centre's_neighbours": [{"atoms": "Si6–O5", "group": "OH(Si), which leaves", "length_ang": 3.101, "bond_order": 0.04, "charge": -0.9, "hydrogen_bonds_accepted": 1}, {"atoms": "Si6–F7", "group": "F", "length_ang": 1.637, "bond_order": 0.59, "charge": -0.6, "hydrogen_bonds_accepted": 0, "angle_from_the_leaving_atom": 71}, {"atoms": "Si6–F8", "group": "F", "length_ang": 1.692, "bond_order": 0.52, "charge": -0.61, "hydrogen_bonds_accepted": 1, "angle_from_the_leaving_atom": 82}, {"atoms": "Si6–F9", "group": "F", "length_ang": 1.62, "bond_order": 0.6, "charge": -0.6, "hydrogen_bonds_accepted": 0, "angle_from_the_leaving_atom": 176}, {"atoms": "Si6–F10", "group": "F", "length_ang": 1.663, "bond_order": 0.56, "charge": -0.63, "hydrogen_bonds_accepted": 0, "angle_from_the_leaving_atom": 87}, {"atoms": "Si6–F11", "group": "F", "length_ang": 1.651, "bond_order": 0.57, "charge": -0.59, "hydrogen_bonds_accepted": 1, "angle_from_the_leaving_atom": 72}], "other_imaginary_modes_counted_as_real_per_cm": ["12i"]}, {"point": "the products' complex", "molecules": "SiH₂OF₅⁻ + SiH₄O₄ + 5 H₂O", "free_energy_at_25_C_kJ_per_mol": {"ωB97M-V": -51.4, "PBE0-D3(BJ)": -39.2, "r²SCAN-D4": -49.4, "LC-ωPBE-D3(BJ)": -46.4, "ωB97M-V in C-PCM": -43.9}, "energy_without_thermal_terms_by_ωB97M-V_kJ_per_mol": -121.6, "centre": "Si6", "centre's_charge": 2.01, "centre's_neighbours": [{"atoms": "Si6–O5", "group": "OH(Si), which leaves", "length_ang": 3.84, "bond_order": 0, "charge": -0.9, "hydrogen_bonds_accepted": 1}, {"atoms": "Si6–F7", "group": "F", "length_ang": 1.715, "bond_order": 0.48, "charge": -0.61, "hydrogen_bonds_accepted": 1}, {"atoms": "Si6–F8", "group": "F", "length_ang": 1.703, "bond_order": 0.5, "charge": -0.61, "hydrogen_bonds_accepted": 1}, {"atoms": "Si6–F9", "group": "F", "length_ang": 1.676, "bond_order": 0.53, "charge": -0.64, "hydrogen_bonds_accepted": 0}, {"atoms": "Si6–F10", "group": "F", "length_ang": 1.673, "bond_order": 0.54, "charge": -0.64, "hydrogen_bonds_accepted": 0}, {"atoms": "Si6–F11", "group": "F", "length_ang": 1.703, "bond_order": 0.49, "charge": -0.62, "hydrogen_bonds_accepted": 1}, {"atoms": "Si6–O14", "group": "OH₂", "length_ang": 1.876, "bond_order": 0.41, "charge": -0.69, "hydrogen_bonds_accepted": 1}]}], "barrier": {"at_25_C_kJ_per_mol": {"ωB97M-V": 28.5, "PBE0-D3(BJ)": 27.1, "r²SCAN-D4": 29.8, "LC-ωPBE-D3(BJ)": 32.8, "ωB97M-V in C-PCM": 27.3}, "range_over_the_methods_kJ_per_mol": 5.7, "that_range_as_percent_of_ωB97M-V's_barrier": 20, "by_ωB97M-V_it_runs": "from intermediate 5, a side well that is reached more easily than that top, to saddle 2", "its_parts_by_ωB97M-V_kJ_per_mol": {"energy_in_a_vacuum": 80.6, "the_continuum": -39.5, "zero_point_energy": -9.2, "thermal_enthalpy": 2.3, "minus_T_times_entropy": -5.7}, "the_same_rise_by_the_structures'_B3LYP-D4_kJ_per_mol": 28.5}, "rates": [{"celsius": 25, "barrier_by_ωB97M-V_kJ_per_mol": 28.5, "log10_of_the_rate_per_second_with_1_mol_per_L_of_etchant": {"ωB97M-V": 7.8, "PBE0-D3(BJ)": 8.0, "r²SCAN-D4": 7.6, "LC-ωPBE-D3(BJ)": 7.0, "ωB97M-V in C-PCM": 8.0}}, {"celsius": 80, "barrier_by_ωB97M-V_kJ_per_mol": 29.5, "log10_of_the_rate_per_second_with_1_mol_per_L_of_etchant": {"ωB97M-V": 8.5, "PBE0-D3(BJ)": 8.3, "r²SCAN-D4": 8.6, "LC-ωPBE-D3(BJ)": 8.1, "ωB97M-V in C-PCM": 8.7}}], "another_path": {"mechanism": "associative: the centre takes a new group, and the bond breaks afterwards", "points": ["the reactants' complex", {"point": "held point 1", "what": "No lower saddle was found for this part, in which Si6–O17 forms. In its place this is the structure relaxed with Si6–O17 held apart, from which DFT falls to the bonded side when it's let go.", "force_left_on_that_bond_eV_per_ang": 0.01, "free_energy_at_25_C_kJ_per_mol": {"ωB97M-V": 22.3, "PBE0-D3(BJ)": 15.5, "r²SCAN-D4": 11.5, "LC-ωPBE-D3(BJ)": 16.7, "ωB97M-V in C-PCM": 34.1}, "energy_without_thermal_terms_by_ωB97M-V_kJ_per_mol": -40.5, "centre": "Si6", "centre's_charge": 2.13, "centre's_neighbours": [{"atoms": "Si6–O5", "group": "O(Si), which leaves", "length_ang": 1.578, "bond_order": 0.8, "charge": -1.02, "hydrogen_bonds_accepted": 0}, {"atoms": "Si6–F7", "group": "F", "length_ang": 1.59, "bond_order": 0.65, "charge": -0.57, "hydrogen_bonds_accepted": 0, "angle_from_the_leaving_atom": 112}, {"atoms": "Si6–F8", "group": "F", "length_ang": 1.584, "bond_order": 0.66, "charge": -0.56, "hydrogen_bonds_accepted": 0, "angle_from_the_leaving_atom": 113}, {"atoms": "Si6–F9", "group": "F", "length_ang": 1.583, "bond_order": 0.66, "charge": -0.56, "hydrogen_bonds_accepted": 0, "angle_from_the_leaving_atom": 113}, {"atoms": "Si6–O17", "group": "OH₂", "length_ang": 3.37, "bond_order": 0, "charge": -0.86, "hydrogen_bonds_accepted": 0, "angle_from_the_leaving_atom": 80}]}, {"point": "intermediate 4", "what": "an adduct", "molecules": "Si₂H₅O₅F₃ + 2 F⁻ + H₃O⁺ + 4 H₂O", "free_energy_at_25_C_kJ_per_mol": {"ωB97M-V": 5.7, "PBE0-D3(BJ)": -5.9, "r²SCAN-D4": -10.4, "LC-ωPBE-D3(BJ)": -4.5, "ωB97M-V in C-PCM": 15.0}, "energy_without_thermal_terms_by_ωB97M-V_kJ_per_mol": -64.2, "centre": "Si6", "centre's_charge": 2.03, "centre's_neighbours": [{"atoms": "Si6–O5", "group": "O(Si), which leaves", "length_ang": 1.635, "bond_order": 0.7, "charge": -1.03, "hydrogen_bonds_accepted": 0}, {"atoms": "Si6–F7", "group": "F", "length_ang": 1.635, "bond_order": 0.61, "charge": -0.6, "hydrogen_bonds_accepted": 0, "angle_from_the_leaving_atom": 119}, {"atoms": "Si6–F8", "group": "F", "length_ang": 1.681, "bond_order": 0.53, "charge": -0.64, "hydrogen_bonds_accepted": 0, "angle_from_the_leaving_atom": 96}, {"atoms": "Si6–F9", "group": "F", "length_ang": 1.697, "bond_order": 0.5, "charge": -0.62, "hydrogen_bonds_accepted": 1, "angle_from_the_leaving_atom": 93}, {"atoms": "Si6–O17", "group": "OH₂", "length_ang": 1.731, "bond_order": 0.56, "charge": -0.73, "hydrogen_bonds_accepted": 0, "angle_from_the_leaving_atom": 118}]}, {"point": "saddle 5", "what": "Between the two ends of its descents, Si6–F11 forms, Si6–O14 breaks, H21 moves from F11 to O16 and H31 moves from O16 to F10.", "unstable_mode_per_cm": "66i", "that_mode_mostly_changes": ["Si6–O14"], "free_energy_at_25_C_kJ_per_mol": {"ωB97M-V": 31.8, "PBE0-D3(BJ)": 27.7, "r²SCAN-D4": 20.6, "LC-ωPBE-D3(BJ)": 29.8, "ωB97M-V in C-PCM": 33.1}, "energy_without_thermal_terms_by_ωB97M-V_kJ_per_mol": -32.5, "centre": "Si6", "centre's_charge": 2.1, "centre's_neighbours": [{"atoms": "Si6–O5", "group": "O(Si), which leaves", "length_ang": 1.585, "bond_order": 0.77, "charge": -1.02, "hydrogen_bonds_accepted": 0}, {"atoms": "Si6–F7", "group": "F", "length_ang": 1.6, "bond_order": 0.64, "charge": -0.58, "hydrogen_bonds_accepted": 0, "angle_from_the_leaving_atom": 109}, {"atoms": "Si6–F8", "group": "F", "length_ang": 1.581, "bond_order": 0.66, "charge": -0.56, "hydrogen_bonds_accepted": 0, "angle_from_the_leaving_atom": 117}, {"atoms": "Si6–F9", "group": "F", "length_ang": 1.59, "bond_order": 0.65, "charge": -0.57, "hydrogen_bonds_accepted": 0, "angle_from_the_leaving_atom": 114}, {"atoms": "Si6–F11", "group": "F", "length_ang": 3.237, "bond_order": 0, "charge": -0.66, "hydrogen_bonds_accepted": 2, "angle_from_the_leaving_atom": 74}, {"atoms": "Si6–O14", "group": "OH₂", "length_ang": 2.778, "bond_order": 0.09, "charge": -0.82, "hydrogen_bonds_accepted": 0, "angle_from_the_leaving_atom": 78}], "other_changing_bonds": [{"atoms": "F10–H31", "length_ang": 1.415, "bond_order": 0.21}, {"atoms": "F11–H21", "length_ang": 1.247, "bond_order": 0.32}, {"atoms": "O16–H21", "length_ang": 1.118, "bond_order": 0.52}, {"atoms": "O16–H31", "length_ang": 1.041, "bond_order": 0.63}]}, "intermediate 1", "saddle 2", "intermediate 2", "saddle 3", "intermediate 3", "saddle 4", "the products' complex"], "barrier_at_25_C_kJ_per_mol": {"ωB97M-V": 33.1, "PBE0-D3(BJ)": 36.0, "r²SCAN-D4": 37.0, "LC-ωPBE-D3(BJ)": 39.0, "ωB97M-V in C-PCM": 34.1}}, "other_minima": [{"point": "intermediate 5", "what": "an adduct", "molecules": "Si₂H₅O₅F₄⁻ + F⁻ + H₃O⁺ + 4 H₂O", "free_energy_at_25_C_kJ_per_mol": {"ωB97M-V": -34.6, "PBE0-D3(BJ)": -29.3, "r²SCAN-D4": -40.1, "LC-ωPBE-D3(BJ)": -36.8, "ωB97M-V in C-PCM": -26.7}, "energy_without_thermal_terms_by_ωB97M-V_kJ_per_mol": -114.7, "centre": "Si6", "centre's_charge": 1.97, "centre's_neighbours": [{"atoms": "Si6–O5", "group": "O(Si), which leaves", "length_ang": 1.712, "bond_order": 0.58, "charge": -1.04, "hydrogen_bonds_accepted": 0}, {"atoms": "Si6–F7", "group": "F", "length_ang": 1.705, "bond_order": 0.5, "charge": -0.64, "hydrogen_bonds_accepted": 0, "angle_from_the_leaving_atom": 92}, {"atoms": "Si6–F8", "group": "F", "length_ang": 1.714, "bond_order": 0.48, "charge": -0.62, "hydrogen_bonds_accepted": 1, "angle_from_the_leaving_atom": 89}, {"atoms": "Si6–F9", "group": "F", "length_ang": 1.705, "bond_order": 0.5, "charge": -0.61, "hydrogen_bonds_accepted": 1, "angle_from_the_leaving_atom": 94}, {"atoms": "Si6–F10", "group": "F", "length_ang": 1.69, "bond_order": 0.52, "charge": -0.65, "hydrogen_bonds_accepted": 0, "angle_from_the_leaving_atom": 174}, {"atoms": "Si6–O17", "group": "OH₂", "length_ang": 1.909, "bond_order": 0.39, "charge": -0.7, "hydrogen_bonds_accepted": 0, "angle_from_the_leaving_atom": 89}]}, {"point": "intermediate 6", "what": "an adduct", "molecules": "Si₂H₄O₅F₃⁻ + 2 F⁻ + 2 H₃O⁺ + 3 H₂O", "free_energy_at_25_C_kJ_per_mol": {"ωB97M-V": -1.3, "PBE0-D3(BJ)": -8.3, "r²SCAN-D4": -16.4, "LC-ωPBE-D3(BJ)": -9.2, "ωB97M-V in C-PCM": 8.4}, "energy_without_thermal_terms_by_ωB97M-V_kJ_per_mol": -77.4, "centre": "Si6", "centre's_charge": 1.99, "centre's_neighbours": [{"atoms": "Si6–O5", "group": "O(Si), which leaves", "length_ang": 1.68, "bond_order": 0.64, "charge": -1.02, "hydrogen_bonds_accepted": 1}, {"atoms": "Si6–F7", "group": "F", "length_ang": 1.646, "bond_order": 0.59, "charge": -0.6, "hydrogen_bonds_accepted": 0, "angle_from_the_leaving_atom": 119}, {"atoms": "Si6–F8", "group": "F", "length_ang": 1.7, "bond_order": 0.5, "charge": -0.65, "hydrogen_bonds_accepted": 0, "angle_from_the_leaving_atom": 90}, {"atoms": "Si6–F9", "group": "F", "length_ang": 1.706, "bond_order": 0.5, "charge": -0.64, "hydrogen_bonds_accepted": 0, "angle_from_the_leaving_atom": 92}, {"atoms": "Si6–O17", "group": "OH", "length_ang": 1.664, "bond_order": 0.7, "charge": -0.9, "hydrogen_bonds_accepted": 1, "angle_from_the_leaving_atom": 119}]}], "ways_into_side_wells": [{"from": "intermediate 1", "to": "intermediate 5", "point": "saddle 6", "what": "Between the two ends of its descents, Si6–O17 forms.", "unstable_mode_per_cm": "94i", "that_mode_mostly_changes": ["Si6–O17"], "free_energy_at_25_C_kJ_per_mol": {"ωB97M-V": -8.2, "PBE0-D3(BJ)": -6.2, "r²SCAN-D4": -13.1, "LC-ωPBE-D3(BJ)": -8.9, "ωB97M-V in C-PCM": -0.8}, "energy_without_thermal_terms_by_ωB97M-V_kJ_per_mol": -78.2, "centre": "Si6", "centre's_charge": 2.03, "centre's_neighbours": [{"atoms": "Si6–O5", "group": "O(Si), which leaves", "length_ang": 1.66, "bond_order": 0.67, "charge": -1.03, "hydrogen_bonds_accepted": 0}, {"atoms": "Si6–F7", "group": "F", "length_ang": 1.694, "bond_order": 0.52, "charge": -0.63, "hydrogen_bonds_accepted": 0, "angle_from_the_leaving_atom": 91}, {"atoms": "Si6–F8", "group": "F", "length_ang": 1.698, "bond_order": 0.51, "charge": -0.61, "hydrogen_bonds_accepted": 1, "angle_from_the_leaving_atom": 89}, {"atoms": "Si6–F9", "group": "F", "length_ang": 1.645, "bond_order": 0.56, "charge": -0.59, "hydrogen_bonds_accepted": 1, "angle_from_the_leaving_atom": 108}, {"atoms": "Si6–F10", "group": "F", "length_ang": 1.645, "bond_order": 0.59, "charge": -0.6, "hydrogen_bonds_accepted": 0, "angle_from_the_leaving_atom": 147}, {"atoms": "Si6–O17", "group": "OH₂", "length_ang": 2.985, "bond_order": 0.06, "charge": -0.82, "hydrogen_bonds_accepted": 0, "angle_from_the_leaving_atom": 77}]}, {"from": "intermediate 4", "to": "intermediate 6", "point": "saddle 7", "what": "Between the two ends of its descents, H33 moves from O17 to O14.", "unstable_mode_per_cm": "436i", "that_mode_mostly_changes": ["O14–H33", "O17–H33"], "free_energy_at_25_C_kJ_per_mol": {"ωB97M-V": 2.8, "PBE0-D3(BJ)": -9.8, "r²SCAN-D4": -15.2, "LC-ωPBE-D3(BJ)": -8.3, "ωB97M-V in C-PCM": 12.2}, "energy_without_thermal_terms_by_ωB97M-V_kJ_per_mol": -62.4, "note": "By ωB97M-V, with the thermal terms, it lies under a neighbouring minimum, and so is no barrier from that side.", "centre": "Si6", "centre's_charge": 2.02, "centre's_neighbours": [{"atoms": "Si6–O5", "group": "O(Si), which leaves", "length_ang": 1.639, "bond_order": 0.7, "charge": -1.03, "hydrogen_bonds_accepted": 0}, {"atoms": "Si6–F7", "group": "F", "length_ang": 1.638, "bond_order": 0.6, "charge": -0.6, "hydrogen_bonds_accepted": 0, "angle_from_the_leaving_atom": 119}, {"atoms": "Si6–F8", "group": "F", "length_ang": 1.687, "bond_order": 0.52, "charge": -0.64, "hydrogen_bonds_accepted": 0, "angle_from_the_leaving_atom": 95}, {"atoms": "Si6–F9", "group": "F", "length_ang": 1.705, "bond_order": 0.5, "charge": -0.62, "hydrogen_bonds_accepted": 1, "angle_from_the_leaving_atom": 92}, {"atoms": "Si6–O17", "group": "OH₂", "length_ang": 1.713, "bond_order": 0.59, "charge": -0.77, "hydrogen_bonds_accepted": 0, "angle_from_the_leaving_atom": 118}], "other_changing_bonds": [{"atoms": "O14–H33", "length_ang": 1.25, "bond_order": 0.38}, {"atoms": "O17–H33", "length_ang": 1.167, "bond_order": 0.45}]}], "net_reaction": {"about": "That bond's reaction with the neutral reagent, between separate molecules in the continuum with no explicit water, each at 1 mol/L but for water, which is pure. Against eight measured equilibria, ωB97M-V's net reactions are 28 kJ/mol (109%) too favourable for the four in which HF replaces a borate's OH, and 6 (47%) off on average for the rest. Against the NBS tables (Wagman et al., J. Phys. Chem. Ref. Data 11, Suppl. 2, 1982), ωB97M-V in SMD hydrates a lone HF 14 kJ/mol (43%) too weakly, and a water 4 kJ/mol (16%) too strongly, which by itself makes the side with HF too high.", "smiles": "F + O[Si](O)(O)O[Si](F)(F)F >> F[Si](F)(F)F + O[Si](O)(O)O", "free_energy_at_25_C_kJ_per_mol": {"ωB97M-V": -12.5, "PBE0-D3(BJ)": -11.0, "r²SCAN-D4": -15.7, "LC-ωPBE-D3(BJ)": -8.5, "CCSD(T)": -12.9, "ωB97M-V in C-PCM": -8.7}, "energy_without_thermal_terms_by_ωB97M-V_kJ_per_mol": -4.9}, "other_saddles_or_held_points": {"about": "These are the structures' own B3LYP-D4 energies, with no thermal terms, above the reactants' complex. None is on the paths above.", "list": [{"between": ["intermediate 5", "an adduct"], "is_a_saddle": true, "energy_kJ_per_mol": -33.7, "changing_bonds_ang": ["O–H 1.20", "O–H 1.22"]}, {"between": ["intermediate 5", "an adduct"], "is_a_saddle": true, "energy_kJ_per_mol": -21.2, "changing_bonds_ang": ["O–H 1.19", "F–H 1.13", "O–H 1.23", "O–H 1.23"]}, {"between": ["the products' complex", "an adduct"], "is_a_saddle": true, "energy_kJ_per_mol": -12.8, "changing_bonds_ang": ["O–Si 2.22"]}, {"between": ["the products' complex", "an adduct"], "is_a_saddle": true, "energy_kJ_per_mol": -8.0, "changing_bonds_ang": ["O–Si 2.51", "O–H 1.42", "O–H 1.06"]}, {"between": ["intermediate 6", "an adduct"], "is_a_saddle": true, "energy_kJ_per_mol": 2.7, "changing_bonds_ang": ["Si–F 2.80", "F–H 1.02", "O–H 1.39"]}]}, "starts_in_the_search": 9039, "series": ["Si–OSi(OH)₃, with OH or F on the centre, in which what changes is the number of F groups on the centre", "SiF–OSi(OH)₃, with F or OSi(OH)₃ on the centre, in which what changes is the number of OSi(OH)₃ groups on the centre", "SiF₃ bound to another Si through O, in which what changes is the group that leaves", "SiF₃ bound to a glass's dopant through O, in which what changes is the group that leaves", "MF₃–OM(OH)₃, in which what changes is the element M", "MF₃–OSi(OH)₃, in which what changes is the element M", "SiF₃–OSi(OH)₃ with each etchant"], "structures_ang": {"the separate cluster": ["O -0.281 1.280 1.276", "Si -0.908 -0.029 0.536", "O -2.305 0.234 -0.246", "O -1.263 -1.268 1.523", "O 0.275 -0.456 -0.522", "Si 1.671 -0.263 -1.237", "F 1.926 1.240 -1.670", "F 1.758 -1.148 -2.545", "F 2.882 -0.685 -0.307", "H -0.795 1.749 1.951", "H -2.367 0.950 -0.896", "H -0.592 -1.604 2.136"], "the reactants' complex": ["O 2.000 -0.012 -1.313", "Si 0.551 -0.724 -1.532", "O 0.779 -2.303 -1.836", "O -0.324 -0.094 -2.737", "O -0.299 -0.542 -0.114", "Si -1.176 -1.202 1.021", "F -2.440 -0.344 1.443", "F -1.798 -2.575 0.496", "F -0.372 -1.615 2.322", "F 1.968 1.004 2.374", "F -0.309 1.186 2.282", "O 1.892 -3.478 0.323", "O -4.141 0.086 -1.123", "O 3.073 -1.127 1.088", "O 2.075 2.307 -0.054", "O -2.068 1.722 -1.993", "O -0.683 2.771 0.158", "H 2.032 0.908 -0.907", "H 1.197 -2.827 -1.099", "H -0.996 0.619 -2.502", "H 0.799 1.087 2.345", "H 1.252 -3.843 0.952", "H 2.286 -2.688 0.770", "H -4.130 0.035 -0.154", "H -3.960 -0.822 -1.414", "H 2.912 -0.778 0.188", "H 2.658 -0.444 1.661", "H 1.141 2.616 -0.075", "H 2.170 1.929 0.848", "H -2.818 1.181 -1.654", "H -1.643 2.117 -1.195", "H -0.652 2.205 0.967", "H -0.972 3.644 0.464"], "saddle 1": ["O -2.905 -1.147 -0.760", "Si -1.502 -1.176 0.093", "O -1.696 -0.236 1.401", "O -1.132 -2.698 0.502", "O -0.301 -0.537 -0.825", "Si 0.645 -0.411 -2.096", "F -0.375 -0.004 -3.286", "F 1.623 0.843 -2.168", "F 1.253 -1.740 -2.732", "F 2.264 -0.979 -0.539", "F 4.449 -1.355 -1.402", "O 2.154 1.015 1.215", "O -1.984 2.295 0.785", "O -3.432 1.567 -1.490", "O 0.643 -0.454 3.041", "O 0.581 2.974 0.094", "O 1.368 -2.635 1.418", "H -3.001 -1.722 -1.535", "H -1.806 0.756 1.237", "H -0.202 -2.817 0.857", "H 3.532 -1.199 -1.044", "H 1.174 2.279 0.474", "H 3.048 1.304 1.451", "H -1.079 2.572 0.494", "H -2.507 2.184 -0.043", "H -4.375 1.789 -1.451", "H -3.391 0.603 -1.317", "H 1.218 0.140 2.505", "H -0.235 -0.360 2.618", "H 0.733 2.931 -0.862", "H 2.272 0.289 0.554", "H 1.771 -2.110 0.689", "H 1.198 -1.963 2.119"], "intermediate 1": ["O -2.739 0.120 -0.852", "Si -1.638 1.201 -0.347", "O -2.396 2.617 -0.017", "O -0.588 1.483 -1.571", "O -0.805 0.692 0.947", "Si -0.707 0.255 2.521", "F 0.327 -0.923 2.979", "F -1.626 1.011 3.638", "F 0.536 1.390 2.813", "F 1.642 -3.093 0.804", "F -1.921 -0.936 2.365", "O -1.731 -2.233 -1.588", "O 0.562 -0.853 -2.456", "O 1.613 2.977 -1.103", "O 2.334 -1.184 -0.429", "O -1.098 -3.185 0.900", "O 2.508 1.172 0.858", "H -2.415 -0.787 -1.126", "H -2.986 2.666 0.750", "H 0.197 2.066 -1.404", "H 1.855 1.272 1.579", "H -0.889 -1.904 -1.971", "H -1.481 -2.631 -0.716", "H 0.898 -0.831 -3.365", "H 0.169 0.036 -2.286", "H 1.449 3.884 -0.797", "H 2.192 3.072 -1.877", "H 1.942 -2.226 0.275", "H 1.712 -1.047 -1.190", "H -1.396 -2.444 1.463", "H -0.117 -3.153 0.931", "H 2.240 1.841 0.190", "H 2.357 -0.326 0.083"], "saddle 2": ["O -2.625 0.003 -0.782", "Si -1.474 1.033 -0.269", "O -2.204 2.436 0.182", "O -0.525 1.384 -1.565", "O -0.555 0.451 0.923", "Si -0.527 -0.007 2.531", "F -0.085 -1.014 3.769", "F -1.333 1.176 3.327", "F 1.007 0.703 2.681", "F 0.893 -1.971 1.396", "F -1.869 -1.006 2.300", "O -1.698 -2.314 -1.771", "O 0.652 -0.915 -2.480", "O 1.505 3.135 -1.160", "O 2.229 -1.122 -0.338", "O -1.291 -3.334 0.751", "O 2.674 1.296 0.591", "H -2.331 -0.874 -1.158", "H -2.578 2.493 1.074", "H 0.207 2.039 -1.440", "H 2.050 1.212 1.341", "H -0.829 -1.988 -2.089", "H -1.512 -2.763 -0.909", "H 1.050 -0.877 -3.363", "H 0.252 -0.026 -2.314", "H 1.231 3.986 -0.781", "H 2.032 3.363 -1.943", "H 1.542 -1.557 0.525", "H 1.685 -1.063 -1.174", "H -1.888 -2.748 1.248", "H -0.411 -2.937 0.954", "H 2.285 1.980 0.003", "H 2.441 -0.174 -0.063"], "intermediate 2": ["O -2.340 0.552 -0.473", "Si -0.842 0.486 -1.147", "O -1.003 0.131 -2.740", "O -0.261 2.033 -1.066", "O 0.047 -0.590 -0.363", "Si 1.622 -1.235 -0.101", "F 2.299 -0.288 -1.373", "F 1.021 -2.200 1.193", "F 3.173 -1.859 0.208", "F 1.343 -2.527 -1.204", "F 1.970 0.045 1.038", "O -0.418 -2.474 -3.229", "O -1.548 -2.597 1.803", "O 0.191 1.160 2.499", "O -2.070 -0.029 2.223", "O -0.306 3.322 1.287", "O 2.296 2.331 -1.877", "H -2.370 0.405 0.499", "H -0.859 -0.819 -2.982", "H 2.408 2.466 -2.830", "H 0.422 3.964 1.307", "H -1.145 -3.082 -3.027", "H 0.023 2.088 2.054", "H -1.551 -3.184 2.574", "H -0.599 -2.498 1.555", "H -0.698 0.651 2.436", "H 0.869 0.681 1.929", "H 0.648 2.204 -1.428", "H -2.726 0.134 2.919", "H 0.211 -2.566 -2.478", "H -0.310 2.944 0.366", "H 2.452 1.371 -1.732", "H -1.950 -1.020 2.161"], "saddle 3": ["O -2.680 0.345 -1.485", "Si -1.349 -0.340 -0.853", "O -1.654 -1.073 0.576", "O -0.776 -1.456 -1.895", "O -0.186 0.821 -0.621", "Si -0.160 2.686 -0.658", "F -1.420 2.646 -1.812", "F 0.980 2.576 -1.919", "F -0.135 4.364 -0.696", "F -1.338 2.676 0.587", "F 1.067 2.624 0.490", "O 1.335 -0.284 2.704", "O -0.103 -3.232 1.454", "O 1.892 -0.208 0.104", "O 0.975 0.323 -3.605", "O -1.220 0.761 2.492", "O 1.336 -2.728 -0.772", "H -2.538 1.271 -1.772", "H -1.614 -0.476 1.371", "H -0.024 -2.026 -1.588", "H -1.800 0.915 3.253", "H 1.892 0.292 3.249", "H 1.778 -0.264 1.098", "H -0.706 -2.498 1.197", "H 0.381 -2.890 2.222", "H 1.877 -1.140 -0.228", "H 0.827 0.367 -0.293", "H 0.918 -3.088 0.054", "H 0.983 1.097 -3.009", "H 0.441 0.132 2.716", "H -1.273 1.569 1.934", "H 1.881 -3.435 -1.150", "H 0.413 -0.327 -3.147"], "intermediate 3": ["O -1.912 -0.163 -2.260", "Si -0.930 -0.693 -1.094", "O -1.757 -1.068 0.258", "O -0.162 -2.028 -1.610", "O 0.260 0.453 -0.743", "Si 0.182 2.321 -0.317", "F 1.832 2.223 -0.057", "F -1.467 2.213 -0.581", "F 0.112 3.944 0.077", "F 0.450 2.659 -1.963", "F -0.081 1.866 1.333", "O 1.491 0.010 2.570", "O -0.077 -2.289 2.220", "O 2.428 -0.664 0.064", "O -1.017 1.652 -3.991", "O -2.521 0.809 1.988", "O 1.422 -3.258 0.194", "H -1.583 0.475 -2.953", "H -2.131 -0.356 0.849", "H 0.402 -2.556 -0.989", "H -1.727 1.359 1.830", "H 1.913 0.328 3.383", "H 2.321 -0.439 1.017", "H -0.754 -1.933 1.607", "H 0.464 -1.502 2.455", "H 2.292 -1.635 0.034", "H 1.166 0.030 -0.475", "H 0.911 -3.065 1.026", "H -0.423 2.101 -3.351", "H 0.946 0.755 2.238", "H -3.269 1.359 1.708", "H 1.649 -4.200 0.207", "H -0.430 1.290 -4.673"], "saddle 4": ["O -1.437 -0.070 -2.553", "Si -0.877 -0.655 -1.150", "O -2.077 -0.595 -0.020", "O -0.476 -2.225 -1.342", "O 0.398 0.251 -0.641", "Si -0.658 2.909 0.559", "F -1.269 2.711 -0.947", "F -1.880 1.886 1.125", "F -1.293 4.247 1.213", "F 0.677 3.648 -0.102", "F 0.339 2.214 1.677", "O 0.266 -0.026 3.310", "O -1.448 -2.031 2.351", "O 1.880 -0.955 1.228", "O 0.262 0.920 -4.370", "O 2.022 1.595 -2.403", "O 0.452 -3.354 0.947", "H -0.809 0.263 -3.251", "H -2.199 0.279 0.404", "H -0.126 -2.722 -0.559", "H 0.996 1.183 -3.758", "H 0.504 0.155 4.232", "H 1.442 -0.663 2.058", "H -1.790 -1.586 1.547", "H -0.899 -1.340 2.781", "H 1.589 -1.887 1.129", "H 0.981 -0.155 0.066", "H -0.256 -3.023 1.561", "H 2.869 1.125 -2.429", "H 0.143 0.846 2.889", "H 1.488 1.123 -1.719", "H 0.546 -4.305 1.109", "H 0.640 0.236 -4.943"], "the products' complex": ["O 0.392 1.909 0.060", "Si 1.478 1.927 1.289", "O 2.970 1.909 0.619", "O 1.330 3.238 2.248", "O 1.232 0.677 2.321", "Si 1.248 -1.843 -0.577", "F 1.017 -1.693 1.115", "F 1.427 -1.875 -2.271", "F 0.063 -3.025 -0.659", "F 2.483 -2.951 -0.362", "F 2.322 -0.523 -0.506", "O -0.404 -2.588 -4.147", "O -2.308 -0.383 1.195", "O -0.135 -0.590 -0.770", "O -1.789 -0.703 -2.758", "O -2.182 2.252 0.498", "O -1.181 0.227 3.647", "H -0.572 2.121 0.259", "H 3.128 1.132 0.052", "H 1.402 4.120 1.852", "H 1.217 -0.226 1.925", "H 0.349 -2.426 -3.540", "H -0.077 -2.344 -5.026", "H -1.556 -0.639 0.628", "H -1.922 -0.279 2.097", "H -0.754 -0.629 -1.577", "H 0.104 0.361 -0.599", "H -1.029 -0.497 4.274", "H -1.380 -1.348 -3.390", "H -2.356 1.314 0.777", "H -2.395 2.793 1.273", "H -0.291 0.443 3.289", "H -1.832 0.139 -3.237"], "held point 1": ["O -2.007 -0.637 -0.663", "Si -0.735 -1.633 -0.774", "O 0.324 -1.275 -1.936", "O -1.338 -3.131 -1.010", "O 0.043 -1.607 0.691", "Si 0.397 -2.250 2.088", "F -0.338 -3.646 2.290", "F 1.943 -2.555 2.244", "F -0.051 -1.354 3.314", "F 1.562 0.976 -1.940", "F -2.070 1.550 -1.888", "O -0.311 1.436 -3.993", "O -2.564 0.404 1.834", "O 3.264 -0.107 -0.214", "O -0.297 1.845 1.763", "O -0.084 2.398 -0.764", "O 2.187 0.600 2.259", "H -2.053 0.224 -1.200", "H 0.816 -0.404 -1.939", "H -0.729 -3.881 -1.089", "H -1.044 1.464 -3.342", "H 3.147 -1.062 -0.330", "H -0.975 2.081 -1.220", "H -2.609 -0.303 2.495", "H -2.447 -0.055 0.969", "H 0.472 1.289 -3.427", "H 2.664 0.302 -0.886", "H -1.132 1.312 1.881", "H -0.413 2.645 2.299", "H -0.146 2.180 0.227", "H 0.658 1.825 -1.196", "H 1.320 1.016 2.078", "H 2.546 0.356 1.377"], "intermediate 4": ["O -1.735 -1.405 -2.193", "Si -0.315 -2.029 -1.700", "O 0.976 -1.455 -2.509", "O -0.457 -3.628 -2.042", "O -0.174 -1.771 -0.094", "Si 0.840 -1.682 1.186", "F 1.001 -2.978 2.170", "F 2.212 -2.177 0.351", "F -0.380 -1.113 2.220", "F 1.879 0.909 -1.995", "F -2.070 1.077 -1.586", "O -3.738 1.310 0.422", "O -2.044 1.078 2.544", "O 3.470 0.629 -0.016", "O 0.268 1.985 1.668", "O 0.022 2.132 -0.978", "O 1.653 -0.178 1.462", "H -1.902 -0.445 -1.972", "H 1.330 -0.544 -2.306", "H 0.327 -4.187 -1.939", "H -3.144 1.200 -0.366", "H 4.147 -0.036 -0.213", "H -0.890 1.662 -1.238", "H -1.668 0.180 2.485", "H -2.690 1.136 1.793", "H -4.379 0.586 0.362", "H 2.937 0.745 -0.859", "H 0.626 2.741 2.161", "H -0.638 1.775 2.051", "H 0.124 2.108 0.019", "H 0.816 1.607 -1.408", "H 1.109 0.661 1.665", "H 2.484 0.108 0.854"], "saddle 5": ["O -0.613 0.330 2.793", "Si 0.222 -0.422 1.593", "O -0.681 -1.553 0.854", "O 1.584 -1.073 2.163", "O 0.539 0.788 0.530", "Si 1.239 2.158 0.150", "F 2.778 2.082 0.578", "F 1.288 2.540 -1.384", "F 0.719 3.401 0.995", "F -1.394 0.455 -2.316", "F 2.639 -0.103 -1.696", "O 3.424 -1.501 0.336", "O 0.292 -3.123 -1.170", "O -1.364 2.589 -0.723", "O -2.782 -0.619 -0.379", "O 0.619 -0.919 -2.612", "O -2.832 1.529 1.462", "H -0.911 -0.189 3.557", "H -1.528 -1.242 0.392", "H 2.320 -1.266 1.503", "H 1.556 -0.496 -2.173", "H 4.286 -1.152 0.605", "H 3.149 -0.951 -0.454", "H -0.066 -2.667 -0.371", "H -0.412 -3.722 -1.460", "H -1.389 1.825 -1.348", "H -1.915 2.302 0.033", "H -2.313 -0.211 -1.158", "H -3.000 0.136 0.208", "H 0.453 -1.783 -2.132", "H -0.214 -0.312 -2.464", "H -2.164 1.216 2.107", "H -3.530 1.953 1.982"], "intermediate 5": ["O -0.706 0.307 -2.069", "Si 0.741 -0.224 -1.487", "O 1.164 -1.507 -2.431", "O 1.847 0.963 -1.719", "O 0.582 -0.601 0.066", "Si 1.404 -1.508 1.263", "F 2.682 -1.862 0.192", "F 0.186 -1.086 2.392", "F 0.603 -2.965 0.885", "F 2.265 -2.260 2.508", "F 1.986 2.232 0.584", "O -0.392 2.815 0.760", "O -1.995 -3.038 0.106", "O -1.659 0.806 1.696", "O -2.718 -0.513 -0.498", "O -1.190 2.962 -1.699", "O 2.321 0.076 1.803", "H -1.509 -0.017 -1.579", "H 1.915 -2.022 -2.096", "H 1.974 1.543 -0.927", "H 0.621 2.577 0.712", "H -0.899 1.996 1.148", "H -0.709 2.929 -0.204", "H -1.047 -3.005 0.365", "H -2.028 -3.641 -0.651", "H -0.989 0.137 1.959", "H -2.125 0.387 0.933", "H -2.525 -1.469 -0.297", "H -3.649 -0.471 -0.765", "H -0.998 2.028 -1.969", "H -0.612 3.515 -2.248", "H 3.268 -0.034 1.979", "H 2.191 0.949 1.288"], "intermediate 6": ["O 0.893 -1.271 -2.464", "Si -0.449 -1.830 -1.741", "O -0.556 -3.444 -2.004", "O -1.820 -1.246 -2.409", "O -0.499 -1.466 -0.133", "Si 0.526 -1.674 1.182", "F 0.465 -3.084 2.030", "F -0.685 -1.068 2.209", "F 1.729 -2.384 0.202", "F 1.859 1.040 -1.883", "F -2.180 1.266 -1.626", "O -2.659 0.116 0.461", "O -2.246 1.801 2.314", "O 3.563 0.313 0.005", "O 0.362 1.992 1.628", "O 0.016 2.279 -0.957", "O 1.523 -0.420 1.630", "H 1.267 -0.375 -2.234", "H 0.208 -3.992 -1.772", "H -2.002 -0.287 -2.256", "H -2.533 0.666 -0.423", "H 4.117 -0.392 -0.362", "H -0.874 1.864 -1.241", "H -2.367 1.441 3.207", "H -2.519 0.768 1.255", "H -1.901 -0.530 0.454", "H 2.977 0.597 -0.743", "H 0.963 2.646 2.016", "H -1.269 1.930 2.206", "H 0.109 2.198 0.047", "H 0.825 1.729 -1.384", "H 0.818 1.106 1.709", "H 2.338 -0.290 1.080"], "saddle 6": ["O -0.587 0.310 -1.921", "Si 0.860 -0.223 -1.366", "O 1.319 -1.469 -2.335", "O 1.954 0.975 -1.509", "O 0.691 -0.696 0.177", "Si 1.206 -1.840 1.265", "F 2.406 -2.369 0.192", "F 0.175 -1.159 2.429", "F 0.278 -3.185 1.077", "F 2.239 -2.201 2.492", "F 1.869 2.576 0.531", "O -0.508 2.875 0.774", "O -2.255 -3.196 -0.139", "O -1.662 0.761 1.683", "O -2.688 -0.556 -0.530", "O -1.269 2.936 -1.713", "O 2.914 0.527 1.889", "H -1.405 -0.044 -1.476", "H 1.973 -2.067 -1.938", "H 1.959 1.649 -0.774", "H 0.549 2.735 0.708", "H -0.943 2.022 1.149", "H -0.833 2.967 -0.184", "H -1.373 -3.247 0.277", "H -2.160 -3.670 -0.979", "H -0.982 0.112 1.961", "H -2.107 0.327 0.918", "H -2.595 -1.538 -0.403", "H -3.586 -0.406 -0.862", "H -0.984 2.013 -1.926", "H -0.709 3.514 -2.254", "H 3.705 0.272 1.392", "H 2.548 1.297 1.393"], "saddle 7": ["O -1.730 -1.406 -2.203", "Si -0.309 -2.024 -1.702", "O 0.980 -1.447 -2.514", "O -0.443 -3.624 -2.043", "O -0.174 -1.759 -0.098", "Si 0.843 -1.671 1.185", "F 0.995 -2.964 2.177", "F 2.201 -2.204 0.337", "F -0.395 -1.106 2.211", "F 1.908 0.914 -1.981", "F -2.061 1.077 -1.580", "O -3.744 1.301 0.421", "O -2.049 1.075 2.549", "O 3.415 0.599 -0.008", "O 0.264 2.010 1.670", "O 0.023 2.132 -0.962", "O 1.675 -0.199 1.461", "H -1.899 -0.448 -1.980", "H 1.340 -0.542 -2.306", "H 0.340 -4.181 -1.927", "H -3.145 1.193 -0.364", "H 4.091 -0.074 -0.194", "H -0.889 1.658 -1.228", "H -1.653 0.186 2.476", "H -2.694 1.132 1.798", "H -4.378 0.570 0.359", "H 2.888 0.734 -0.868", "H 0.603 2.786 2.142", "H -0.638 1.797 2.053", "H 0.124 2.109 0.039", "H 0.814 1.618 -1.387", "H 1.138 0.621 1.688", "H 2.558 0.137 0.777"]}, "run_times": ["search by a learned potential (OrbMol-v2) plus a model of solvation (33 atoms): 727 s on 32 vCPUs (Intel Xeon).", "convergence of saddles, with the descents to their ends, by B3LYP-D4 in C-PCM water, in PySCF, 13 runs (33 atoms): 485 to 2,212 s each on 16 vCPUs (AMD EPYC, Intel Xeon).", "relaxation of the lowest candidates by B3LYP-D4 in C-PCM water, in PySCF, 12 runs (33 atoms): 59 to 1,198 s each on 16 vCPUs (AMD EPYC, Intel Xeon).", "vibrations by B3LYP-D4 in C-PCM water, in PySCF, 17 runs (33 atoms): 1,219 to 2,335 s each on 32 vCPUs (AMD EPYC, Intel Xeon).", "def2-TZVPD single points in PySCF, in four functionals in SMD water, and in ωB97M-V also in C-PCM and a vacuum, 20 runs (33 atoms): 827 to 2,579 s each on 8 vCPUs (AMD EPYC, Intel Xeon).", "search by a learned potential (OrbMol-v2) plus a model of solvation, 3 runs (12 to 21 atoms): 83 to 1,103 s each on 16 vCPUs (AMD EPYC, Intel Xeon).", "relaxation of the lowest candidates by B3LYP-D4 in C-PCM water, in PySCF, 6 runs (2 to 21 atoms): 12 to 435 s each on 4 vCPUs (AMD EPYC, Intel Xeon).", "vibrations by B3LYP-D4 in C-PCM water, in PySCF, 3 runs (12 to 21 atoms): 113 to 367 s each on 16 vCPUs (AMD EPYC, Intel Xeon).", "def2-TZVPD single points in PySCF, in four functionals in SMD water, and in ωB97M-V also in C-PCM and a vacuum, 6 runs (2 to 21 atoms): 11 to 374 s each on 4 vCPUs (AMD EPYC, Intel Xeon).", "search by a learned potential (OrbMol-v2) plus a model of solvation, 3 runs (2 to 9 atoms): 11 to 208 s each on 4 vCPUs (AMD EPYC, Intel Xeon).", "vibrations by B3LYP-D4 in C-PCM water, in PySCF, 3 runs (2 to 9 atoms): 7 to 62 s each on 4 vCPUs (AMD EPYC)."]}